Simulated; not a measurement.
{"formula": "NbO(PO4)", "space_group": "Pnma", "property": "refractive index and optical absorption", "method": {"name": "r²SCAN by independent particles, moved to HSE06's gap, without excitons, local fields, phonons or spin–orbit coupling", "program": "dft", "known_error": "In our tests on 54 crystals with direct gaps over 1.2 eV, it missed the refractive index measured below the gap by 3% on average, while Abbe numbers were about a quarter too high, and absorption near the edge was often only half the measured."}, "notes": ["The onsets share the error of HSE06's gap. In our tests on 25 oxides of early transition metals to which it gave 2 to 4 eV, HSE06 missed the measured gap, mostly an edge of absorption, by 0.4 eV on average, and was usually too wide.", "The remaining notes are on the crystal's structure and ground state.", "The gap in r²SCAN is typically 20 to 30% too narrow, by our tests."], "structure": {"cell": {"a": 11.337, "b": 5.373, "c": 6.725}, "sites": [["Nb", "4c", 0.0624, 0.25, 0.1679], ["P", "4c", 0.3461, 0.25, 0.9726], ["O", "4a", 0, 0, 0], ["O", "4c", 0.2148, 0.25, 0.0286], ["O", "4c", 0.4179, 0.25, 0.1659], ["O", "8d", 0.1273, 0.5158, 0.3537]], "relaxed_in": "r²SCAN", "starting_structure": "a measured one from the Crystallography Open Database"}, "values": {"refractive_index_at_long_wavelengths": 1.89, "electronic_permittivity": 3.56, "refractive_index_at_589_nm": 1.95, "refractive_index_at_589_nm_by_polarisation": {"along a": 1.92, "along b": 1.99, "along c": 1.94}, "birefringence_at_long_wavelengths": 0.063, "birefringence_at_589_nm": 0.077, "abbe_number": 19, "onset_of_direct_absorption_at_1_per_μm_eV": 3.81, "onset_above_band_gap_eV": 0.05, "onset_of_direct_absorption_at_10_per_μm_eV": 4.6, "direct_absorption_at_589_nm_per_μm": 0, "efficiency_of_an_ideal_solar_cell_0.5_μm_thick_by_direct_absorption_percent": 0.2}, "ground_state": {"method": "r²SCAN", "program": "dft", "energy_above_hull_meV_per_atom": 0, "magnetic_order": "none"}, "notes_on_the_results": {"notes": ["Every transition is moved up by 0.98 eV, which makes the least direct gap 3.77 eV, as in HSE06. That is also its band gap, to within 0.02 eV.", "The transition across r²SCAN's least direct gap, at Γ, is forbidden or nearly so: its Kane energy 2|p|²/m is under 0.01 eV. The first transition at that point whose mean Kane energy is 1 eV or more lies 0.77 eV higher.", "Some polarisation reaches 1 per μm at 3.79 eV, and at 4.36 eV all of them do, a spread of 0.57 eV. By axis, it is first reached at 4.36 eV along a, 3.79 eV along b and 4.34 eV along c.", "Up to 11 eV, the mean ε₂, smoothed, has peaks of 5.9 at 5.3 eV, 4.7 at 6.4 eV, 1.0 at 8.1 eV and 2.5 at 10.3 eV."]}, "run_times": {"this_property": ["HSE06 single point with band energies (28 atoms, 30 k-points, bands at 2 k-points): 33 s on 16 vCPUs (AMD EPYC).", "r²SCAN single point with independent-particle optics, 2 runs (28 atoms, 48 k-points): 30 s (1 k-point for the optics, 65 empty bands) and 11 min (107 empty bands) on 4 vCPUs (AMD EPYC).", "Together these used 54 vCPU-minutes."]}}